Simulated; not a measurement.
{"formula": "Na3NbSe4", "space_group": "P-43m", "property": "Bader charges", "method": {"name": "r²SCAN+rVV10, with Bader's analysis of the density", "program": "our DFT code", "known_error": "In our tests on over 100 crystals, our DFT code's and VASP's mean charges of an element differed by 0.01 e in the median, and by about 0.3 e at most, in perchlorates, where our DFT code's match a calculation with all the electrons."}, "notes": ["A Bader charge is not an oxidation state: in a salt it's usually smaller, and in an alloy it also counts how the atoms share the space.", "Our own script averages the atoms' charges, and gives any maximum of the density on a bond between two like atoms of a non-metal or metalloid to those atoms.", "The remaining notes are on the crystal's structure and ground state.", "The gap in r²SCAN+rVV10 is typically 20 to 30% too narrow, by our tests."], "values": {"mean_charges_e": {"Na": 0.86, "Nb": 1.69, "Se": -1.07}, "mean_basin_volumes_Å3": {"Na": 11.2, "Nb": 16.0, "Se": 48.2}}, "structure": {"cell": {"a": 7.062}, "sites": [["Na", "3c", 0, 0.5, 0.5], ["Nb", "1b", 0.5, 0.5, 0.5], ["Se", "4e", 0.3028, 0.3028, 0.3028]], "relaxed_in": "r²SCAN+rVV10", "starting_structure": "a calculated one from the Open Quantum Materials Database"}, "ground_state": {"method": "r²SCAN+rVV10", "program": "our DFT code", "energy_above_hull_meV_per_atom": 109, "magnetic_order": "none"}, "notes_on_the_results": {"notes": ["The basins leave out 31% of the cell, where the density is under 0.001 electrons per bohr³.", "The remaining notes are on the crystal's structure and ground state.", "The crystal lies 109 meV per atom above another structure of this formula, one built by analogy with a form of Na₃NbO₄, in space group C2/m."]}, "run_times": {"this_property": ["Our DFT code, r²SCAN+rVV10 single point with Bader charges (8 atoms, 108 k-points): 30 s on 4 vCPUs (Intel Xeon)."]}}